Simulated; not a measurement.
{"formula": "BaSr4InAl5", "space_group": "P-6m2", "property": "orbital make-up of the electronic states", "method": {"name": "r²SCAN, with Löwdin's projections of the states", "program": "our DFT code", "known_error": "In our tests on 61 crystals, our DFT code and VASP agreed within 0.05 eV on a centre and 1 point on a share nine times in ten, but another choice of orbitals often changes a share by 10 to 60% of itself, and typically moves a centre by 0.1 eV, or by 0.3 for an early metal's d and 0.7 for a metal's p."}, "notes": ["Our DFT code projects the states on free atoms' orbitals, made orthogonal by Löwdin's method, and our own script averages over energy, so counts and shares are approximate.", "A shell's centre is the mean energy of the middle 80% of its filled states, over all its element's atoms, and its marks are the means around their 10% and 90% points. Its count includes its share of the bonds, so a formally empty shell has one too.", "Energies are from the Fermi level, and states are counted down to −17 eV. A shell may have gaps between its marks, so its centre is a mean and needn't be a level. Weight in a distant band can pull a mark far out, and the centre too.", "Densities of states are of both spins, and are converged to about 5%, except beside narrow peaks and in dips. Those at the Fermi level are averaged over about 0.1 eV, so beside a steep edge they take in its tail.", "The rest of the states lies in shells that aren't named, such as most elements' outer s, or in no orbital, as between the atoms. Most metals' empty p shells aren't projected on, so their neighbours' counts and shares take in part of that weight.", "The empty d shells of Ba and Sr are projected on for the shares, and not for the counts.", "The d shells of Ba and Sr are wide enough to take in part of the neighbours' states, so their weight at the Fermi level can be too high.", "These states are calculated without spin–orbit coupling, which would split Ba 5p and In 5p."], "caution": "The crystal's structure or ground state is in some doubt; see the notes after the results.", "values": {"filled_shells": {"Ba 5p": {"electrons_per_atom": 5.9, "centre_eV": -13.59, "lower_mark_eV": -13.8, "upper_mark_eV": -13.5}, "In 5s": {"electrons_per_atom": 1.6, "centre_eV": -4.86, "lower_mark_eV": -5.3, "upper_mark_eV": -3.8}, "In 5p": {"electrons_per_atom": 3.2, "centre_eV": -0.76, "lower_mark_eV": -1.9, "upper_mark_eV": -0.1}, "Al 3p": {"electrons_per_atom": 2.6, "centre_eV": -2.28, "lower_mark_eV": -6.0, "upper_mark_eV": -0.5}}, "states_at_the_fermi_level_per_eV_per_atom": 0.59, "mean_states_per_eV_per_atom_in_ranges_from_the_fermi_level": {"−1.5 to 0 eV": 0.69, "−0.3 to 0 eV": 0.64, "0 to 0.3 eV": 0.49, "0 to 1.5 eV": 0.48}, "shares_at_the_fermi_level_percent": {"Al 3p": 29, "Sr 4d": 28, "In 5p": 23, "Ba 5d": 11, "the rest": 9}, "states_at_the_fermi_level_per_eV_per_atom_of_its_element": {"Ba 5d": 0.71, "Sr 4d": 0.46, "In 5s": 0.009, "In 5p": 1.5, "Al 3p": 0.38}}, "structure": {"cell": {"a": 5.894, "c": 11.037}, "sites": [["Ba", "1a", 0, 0, 0], ["Sr", "2h", "1/3", "2/3", 0.3329], ["Sr", "2i", "2/3", "1/3", 0.2003], ["In", "1c", "1/3", "2/3", 0], ["Al", "2g", 0, 0, 0.3132], ["Al", "3k", 0.8266, 0.1734, 0.5]], "relaxed_in": "r²SCAN", "starting_structure": "a calculated one from the Open Quantum Materials Database"}, "ground_state": {"method": "r²SCAN", "program": "our DFT code", "energy_above_hull_meV_per_atom": 17, "magnetic_order": "ferromagnetic", "kind_of_order_is_decided_in_this_method": false}, "notes_on_the_results": {"notes": ["Within 1.5 eV of the Fermi level the density of states, per eV and atom and averaged over about 0.1 eV, is highest (1.09) at −1.20 eV. It stays above half of that from −1.48 to −0.93 eV. Within 1.5 eV of the Fermi level it is lowest (0.24) at +0.45 eV.", "The remaining notes are on the crystal's structure and ground state.", "The magnetic order is undecided, since the lowest states are too close to rank with confidence. DFT often gives a metal weak moments that the real one lacks, so this one's may not be real."]}, "run_times": {"this_property": ["Our DFT code, r²SCAN single point with density of states, 2 runs (11 atoms, 196 k-points, 1,014-point k-mesh for the density of states, spin-polarised): 74 to 79 s each on 16 vCPUs (AMD EPYC).", "Of these, the runs added for the analysis of the shells (methods run: r²SCAN) used 21 vCPU-minutes.", "Of these, the runs added for the analysis of the Fermi level (methods run: r²SCAN) used 20 vCPU-minutes.", "A calculation may also rest on runs that weren't added for it."]}}